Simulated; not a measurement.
{"series": "SiBrCl*, on the clean faces of conductors", "what_changes": "the face", "about": "These values are gathered from the members' own records, and the series may have further members that aren't given here. A pair of members is compared in the methods that have both. The methods disagree on it if two put it in opposite orders, each by more than any stated margin, and it's otherwise too close to tell if one is within that margin. Signs are counted likewise. A percentage is null where the mean size is within the margin. Agreement between methods doesn't show that they're right.", "quantities": [{"quantity": "the energy of HCl(g) + SiH4(g) + HBr(g) → SiBrCl* + 3 H2(g), in eV", "methods_and_checks": ["Plane-wave PAW DFT. rev-vdW-DF2 made the structures and vibrations, from starts that learned potentials proposed, and r²SCAN+rVV10, optB88-vdW and RPBE are single points on those structures. optB88-vdW is close kin to rev-vdW-DF2, so their agreement shows little, and RPBE has no dispersion, so it binds large fragments too weakly. A star marks what is adsorbed. Each fragment is alone in its cell on a clean face, where a film that grows is crowded and rough. Energies are electronic, with no zero-point energy unless they say so. Against 9 binding energies of H, O and small molecules on Ru, Rh and Ir, derived from measurements, the mean absolute error was 0.33 eV (29% of the mean size) in rev-vdW-DF2, 0.49 (43%) in r²SCAN+rVV10, 0.33 (29%) in optB88-vdW and 0.29 (25%) in RPBE. In rev-vdW-DF2, all of them were too strong. RPBE's error is mostly that of NH₃ and two alkanes, which it binds too weakly or not at all. In rev-vdW-DF2, 7 differences between them of over 0.2 eV (0.61 on average) were 25% off, and 100% had the right sign. So rev-vdW-DF2 missed our pass mark (0.2 eV and 25%, with differences under 50% off and 85% right in sign). Trends between faces are barely tested. No measured case had a halogen, a precursor or a large ligand, or was on Mo or a compound."], "members": [{"member": "C49-TiSi₂(021)", "note": "In DFT 1 of its 5 starts didn't stay whole, and the lowest of those became SiCl* + Br*, so this minimum may be a high and short-lived one, whose energy is no guide to how strongly the face binds it.", "rev-vdW-DF2": -2.37, "r²SCAN+rVV10": -2.48, "optB88-vdW": -2.37, "RPBE": -1.59}, {"member": "C54-TiSi₂(111)", "note": "In DFT 2 of its 5 starts didn't stay whole, and the lowest of those became SiCl* + Br*, so this minimum may be a high and short-lived one, whose energy is no guide to how strongly the face binds it.", "rev-vdW-DF2": -2.21, "r²SCAN+rVV10": -2.17, "optB88-vdW": -2.21, "RPBE": -1.38}, {"member": "C54-TiSi₂(131)", "note": "In DFT 1 of its 2 starts didn't stay whole, and the lowest of those became SiCl* + Br*, so this minimum may be a high and short-lived one, whose energy is no guide to how strongly the face binds it.", "rev-vdW-DF2": -3.77, "r²SCAN+rVV10": -3.91, "optB88-vdW": -3.74, "RPBE": -2.73}, {"member": "HfSi(210)", "rev-vdW-DF2": -2.99, "r²SCAN+rVV10": -2.9, "optB88-vdW": -3.0, "RPBE": -1.88}, {"member": "Mo₃Si(110)", "rev-vdW-DF2": -2.69, "r²SCAN+rVV10": -2.7, "optB88-vdW": -2.69, "RPBE": -1.83}, {"member": "Mo₅Si₃(110)", "rev-vdW-DF2": -2.81, "r²SCAN+rVV10": -2.85, "optB88-vdW": -2.85, "RPBE": -1.92}, {"member": "NbSi₂(10-12)", "rev-vdW-DF2": -2.28, "r²SCAN+rVV10": -2.28, "optB88-vdW": -2.25, "RPBE": -1.39}, {"member": "ScSi(010)", "note": "In DFT 1 of its 4 starts didn't stay whole, and the lowest of those became SiBr* + Cl*, so this minimum may be a high and short-lived one, whose energy is no guide to how strongly the face binds it.", "rev-vdW-DF2": -3.53, "r²SCAN+rVV10": -3.46, "optB88-vdW": -3.63, "RPBE": -2.57}, {"member": "TaSi₂(10-12)", "rev-vdW-DF2": -2.22, "r²SCAN+rVV10": -2.28, "optB88-vdW": -2.25, "RPBE": -1.46}, {"member": "TiSi(210)", "rev-vdW-DF2": -2.8, "r²SCAN+rVV10": -2.66, "optB88-vdW": -2.8, "RPBE": -1.66}, {"member": "ZrSi₂(021)", "note": "In DFT 1 of its 5 starts didn't stay whole, and the lowest of those became SiCl* + Br*, so this minimum may be a high and short-lived one, whose energy is no guide to how strongly the face binds it.", "rev-vdW-DF2": -2.57, "r²SCAN+rVV10": -2.69, "optB88-vdW": -2.57, "RPBE": -1.78}, {"member": "hexagonal MoSi₂(10-11)", "note": "In DFT 2 of its 5 starts didn't stay whole, and the lowest of those became SiCl* + Br*, so this minimum may be a high and short-lived one, whose energy is no guide to how strongly the face binds it.", "rev-vdW-DF2": -2.64, "r²SCAN+rVV10": -2.7, "optB88-vdW": -2.67, "RPBE": -1.71}, {"member": "tetragonal MoSi₂(110)", "note": "In DFT 3 of its 5 starts didn't stay whole, and the lowest of those became SiCl* + Br*, so this minimum may be a high and short-lived one, whose energy is no guide to how strongly the face binds it.", "rev-vdW-DF2": -2.88, "r²SCAN+rVV10": -2.98, "optB88-vdW": -2.86, "RPBE": -1.95}, {"member": "tetragonal MoSi₂(112)", "rev-vdW-DF2": -2.38, "r²SCAN+rVV10": -2.46, "optB88-vdW": -2.4, "RPBE": -1.52}, {"member": "tetragonal WSi₂(112)", "rev-vdW-DF2": -2.46, "r²SCAN+rVV10": -2.58, "optB88-vdW": -2.48, "RPBE": -1.58}], "agreement": {"margin": 0.05, "all methods but RPBE": {"on_each_member's_sign": {"agree": 15, "disagree": 0}, "on_each_pair's_order": {"agree": 91, "disagree": 1, "too_close_to_tell": 13}}, "all methods": {"on_each_member's_sign": {"agree": 15, "disagree": 0}, "on_each_pair's_order": {"agree": 89, "disagree": 5, "too_close_to_tell": 11}}, "r²SCAN+rVV10 against rev-vdW-DF2": {"on_each_member's_sign": {"agree": 15, "disagree": 0}, "on_each_pair's_order": {"agree": 93, "disagree": 1, "too_close_to_tell": 11}, "mean_difference": -0.0333, "mean_absolute_difference_as_percent_of_the_mean_size": 2.9, "mean_absolute_difference_in_changes_between_members_as_percent_of_their_mean_size": 19.8}, "optB88-vdW against rev-vdW-DF2": {"on_each_member's_sign": {"agree": 15, "disagree": 0}, "on_each_pair's_order": {"agree": 98, "disagree": 0, "too_close_to_tell": 7}, "mean_difference": -0.0113, "mean_absolute_difference_as_percent_of_the_mean_size": 0.8, "mean_absolute_difference_in_changes_between_members_as_percent_of_their_mean_size": 6.8}, "RPBE against rev-vdW-DF2": {"on_each_member's_sign": {"agree": 15, "disagree": 0}, "on_each_pair's_order": {"agree": 89, "disagree": 5, "too_close_to_tell": 11}, "mean_difference": 0.91, "mean_absolute_difference_as_percent_of_the_mean_size": 33.6, "mean_absolute_difference_in_changes_between_members_as_percent_of_their_mean_size": 25.6}}}]}